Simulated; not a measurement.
{"formula": "C12H8O3", "space_group": "P-1", "property": "band gap", "method": {"name": "HSE06, without phonons or spin–orbit coupling, but for the values that name the coupling", "program": "dft", "known_error": ""}, "notes": ["Coordinates of k are in the reciprocal axes of the conventional cell."], "values": {"band_gap_eV": 3.5, "gap_type": "indirect, but nearly direct", "valence_top_at": "zone-boundary point k = (0, 0.5, 0.5)", "conduction_bottom_at": "zone-boundary point k = (0.5, 0.5, 0.5)", "least_direct_gap_eV": 3.51, "least_direct_gap_at": "zone-boundary point k = (0.5, 0.5, 0.5)", "band_gap_with_spin_orbit_eV": 3.5}, "structure": {"cell": {"a": 7.087, "b": 7.212, "c": 9.154, "alpha": 70.27, "beta": 81.67, "gamma": 75.22}, "sites": [["C", "2i", 0.0177, 0.1769, 0.0711], ["C", "2i", 0.0401, 0.5321, 0.6886], ["C", "2i", 0.0499, 0.9455, 0.7842], ["C", "2i", 0.0709, 0.3899, 0.8329], ["C", "2i", 0.0794, 0.6823, 0.0631], ["C", "2i", 0.1532, 0.3945, 0.3519], ["C", "2i", 0.2146, 0.1757, 0.0395], ["C", "2i", 0.2722, 0.6071, 0.1056], ["C", "2i", 0.2888, 0.9446, 0.2844], ["C", "2i", 0.3066, 0.4629, 0.2503], ["C", "2i", 0.3565, 0.0594, 0.1456], ["C", "2i", 0.4113, 0.8155, 0.4147], ["H", "2i", 0.159, 0.5858, 0.6112], ["H", "2i", 0.1832, 0.2801, 0.4637], ["H", "2i", 0.3566, 0.859, 0.5193], ["H", "2i", 0.3918, 0.6572, 0.027], ["H", "2i", 0.405, 0.6576, 0.4397], ["H", "2i", 0.4561, 0.3989, 0.2832], ["H", "2i", 0.4381, 0.1691, 0.6162], ["H", "2i", 0.5098, 0.0618, 0.1259], ["O", "2i", 0.097, 0.9404, 0.3178], ["O", "2i", 0.2166, 0.9629, 0.7387], ["O", "2i", 0.2508, 0.3025, 0.8961]], "relaxed_in": "r²SCAN+rVV10", "starting_structure": "a measured one from the Crystallography Open Database"}, "ground_state": {"method": "r²SCAN+rVV10", "program": "dft", "energy_above_hull_meV_per_atom": 227, "band_gap_eV": 2.83, "magnetic_order": "none"}, "notes_on_the_results": {"notes": ["Spin–orbit coupling doesn't change the gap in r²SCAN on this structure, and so is taken not to change HSE06's."]}, "run_times": {"this_property": ["HSE06 single point with band energies (46 atoms, 24 k-points, bands at 4 k-points): 20 s on 32 vCPUs (AMD EPYC).", "r²SCAN single point, 2 runs (46 atoms): 6 s (24 k-points) and 16 s (100 k-points) on 16 vCPUs (AMD EPYC).", "r²SCAN single point with band energies, 2 runs (46 atoms, 24 k-points): 8 s (bands at 30 k-points) and 21 s (bands at 106 k-points) on 16 vCPUs (AMD EPYC).", "r²SCAN+SOC single point with band energies (46 atoms, 24 k-points, with a search for the band edges over many further k-points): 20 s on 16 vCPUs (AMD EPYC).", "Together these used 30 vCPU-minutes.", "Of these, the runs added for a study of the band edges with spin–orbit coupling (methods run: r²SCAN, r²SCAN+SOC) used 19 vCPU-minutes.", "A calculation may also rest on runs that weren't added for it."]}}